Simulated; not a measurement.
{"formula": "RbPuH2Br8", "space_group": "P-1", "property": "magnetic ground state among collinear orders", "method": {"name": "r²SCAN+rVV10", "program": "dft", "known_error": "On compounds of Ce, Yb and the actinides in our tests, it told rightly whether a magnet has a net moment or is an antiferromagnet in 29 of 41, and gave moments to 30 of 43 that have no magnetic order."}, "notes": ["The moments are spins alone, and a site's is that within a sphere whose radius is about 0.4 of its atom's shortest bond.", "A label such as Br2 counts that element's sites, in the structure's order.", "The values with spin–orbit coupling rest on a further run, with no atom moved and the spins started along c. All the others leave it out. A small change in an actinide's spin doesn't show that the coupling matters little.", "A partly filled 5f shell has several states in r²SCAN, and a calculation can end in one that is up to 0.1 eV per atom above the lowest, with another gap and another ranking of the magnetic orders.", "The moments on plutonium are the spins alone, without the orbital moment, which opposes the spin and is usually as large or larger. The real moments on plutonium, and their order, may be quite different, or they may vanish.", "r²SCAN puts the filled 5f levels of plutonium too high and the empty ones too low, so the real gap may be much wider than r²SCAN's, as it was by 1.5 to 2 eV in our tests of three dioxides."], "caution": "Some of these results are doubtful; see the notes after them.", "structure": {"cell": {"a": 6.643, "b": 8.14, "c": 6.852, "alpha": 85.95, "beta": 98.77, "gamma": 101.56}, "sites": [["Rb", "1a", 0, 0, 0], ["Pu", "1e", 0.5, 0.5, 0], ["H", "2i", 0.3768, 0.8124, 0.6033], ["Br", "2i", 0.2, 0.8956, 0.5572], ["Br", "2i", 0.1275, 0.4331, 0.7857], ["Br", "2i", 0.4245, 0.7854, 0.1184], ["Br", "2i", 0.3453, 0.324, 0.3114]], "relaxed_in": "r²SCAN+rVV10", "starting_structure": "a calculated one from the Alexandria database"}, "values": {"magnetic_order": "antiferromagnetic", "kind_of_order_is_decided_in_this_method": true, "net_moment_μB_per_formula_unit": 0.0, "site_moments_μB": {"Pu": [3.48, -3.48], "Br2": [0.1, -0.1], "Br3": [0.08, -0.08], "Br4": [0.06, -0.06]}, "with_spin_orbit": {"sizes_of_spin_moments_μB": {"Pu": 3.23}}, "without_it_on_the_same_k_points": {"sizes_of_spin_moments_μB": {"Pu": 3.48}}, "list_of_orders": [{"order": "the ground state's order (spins opposed in all of the Pu–Pu pairs at 6.64 Å, all at 6.85 Å and none at 8.14 Å)", "energy_meV_per_magnetic_atom": -1.7}, {"order": "spins opposed in all of the Pu–Pu pairs at 6.64 Å, none at 6.85 Å and none at 8.14 Å", "energy_meV_per_magnetic_atom": -1.5}, {"order": "spins opposed in none of the Pu–Pu pairs at 6.64 Å, all at 6.85 Å and none at 8.14 Å", "energy_meV_per_magnetic_atom": -1.3}, {"order": "spins opposed in all of the Pu–Pu pairs at 6.64 Å, all at 6.85 Å and all at 8.14 Å", "energy_meV_per_magnetic_atom": -0.9}, {"order": "parallel spins", "energy_meV_per_magnetic_atom": 0}]}, "ground_state": {"method": "r²SCAN+rVV10", "program": "dft", "energy_above_hull_meV_per_atom": 44}, "notes_on_the_results": {"notes": ["By their coarse meshes of k-points, the list's energies can be several meV off.", "The crystal's relaxation moved far from the starting structure.", "The crystal's strongest bonds, judged by their lengths, formed layers before its relaxation, and now form a three-dimensional network.", "Spins are opposed in all of the Pu–Pu pairs at 6.64 Å and in all at 6.85 Å. The spins form alternating (1 0 −1) layers, 5.0 Å apart. With its spins parallel, the net moment is 3.00 μB per formula unit, which counts the spin outside the spheres too.", "This is the lowest state found from 12 collinear starts. The list's distances and energies, per Pu, are from rougher runs with fewer k-points, on the structure relaxed from parallel spins. With the full k-points, and relaxed only where that promised a gain, this state lies 1.5 meV per Pu below parallel spins. Relaxing this order promised next to no gain, so its structure is the one to which the parallel start relaxed. The list leaves out further states, from −0.8 up."]}}